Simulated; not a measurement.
{"formula": "TaRhPtCu", "space_group": "I-4m2", "property": "relaxed structure and formation energy", "method": {"name": "r²SCAN", "program": "dft", "known_error": "On alloys and other crystals with few anions or none in our tests, it missed measured formation enthalpies by 0.05 eV per atom and volumes by 1.5% on average. Its competing phases and elements may have used one too. Put on one zero, their energies agreed within 0.13 meV per atom in nine of ten, but about one magnetic run in fifty ended in another state."}, "notes": ["A learned potential took the relaxation's first steps, and DFT finished it. No distortion of lower symmetry was looked for, except any that an order of spins or orbitals brings, so the crystal may be unstable against one.", "The values with spin–orbit coupling rest on a further run, with no atom moved. All the others leave it out.", "The hull is built from a list of measured and predicted phases of these elements, in the same method. Most of those were relaxed by a learned potential and then loosely by DFT, which in a few left the potential's cell as it was.", "In our tests the cohesive energies of 22 transition metals missed by 0.4 eV per atom on average, and a compound carries its elements' errors in proportion.", "The states at the Fermi level are averaged over about 0.1 eV.", "The formation energy is relative to bcc Ta, fcc Rh, fcc Pt and fcc Cu.", "Our list of phases has no other structure of this formula, so none was compared."], "structure": {"cell": {"a": 3.941, "c": 7.43}, "sites": [["Ta", "2a", 0, 0, 0], ["Rh", "2c", 0, 0.5, 0.25], ["Pt", "2d", 0, 0.5, 0.75], ["Cu", "2b", 0, 0, 0.5]], "relaxed_in": "r²SCAN", "before_relaxation": {"source": "a calculated one from the Alexandria database", "space_group": "I-4m2", "cell": {"a": 3.974, "c": 7.51}, "sites": [["Ta", "2a", 0, 0, 0], ["Rh", "2c", 0, 0.5, 0.25], ["Pt", "2d", 0, 0.5, 0.75], ["Cu", "2b", 0, 0, 0.5]]}}, "values": {"formation_energy_eV_per_atom": -0.601, "energy_above_hull_meV_per_atom": 0, "cohesive_energy_eV_per_atom": 6.34, "band_gap_eV": 0.0, "states_at_fermi_level_per_eV_per_atom": 0.37, "unenhanced_sommerfeld_coefficient_mJ_per_K2_per_mol_of_atoms": 0.88, "density_g_per_cm3": 15.61, "volume_Å3_per_atom": 14.42, "magnetic_order": "none", "formation_energy_with_spin_orbit_eV_per_atom": -0.601, "band_gap_with_spin_orbit_eV": 0.0, "states_at_fermi_level_with_spin_orbit_per_eV_per_atom": 0.38, "dimensions_of_bonding": 3, "is_polar": false, "nearest_neighbours_Å": {"Rh–Cu": 2.71, "Ta–Pt": 2.71, "Ta–Rh": 2.71}, "neighbours": {"Ta": "4 Rh at 2.71 Å, 4 Pt at 2.71 Å and 4 Cu at 2.79 Å [cuboctahedron]", "Rh": "4 Ta at 2.71 Å, 4 Cu at 2.71 Å and 4 Pt at 2.79 Å [cuboctahedron]", "Pt": "4 Ta at 2.71 Å, 4 Cu at 2.71 Å and 4 Rh at 2.79 Å [cuboctahedron]", "Cu": "4 Rh at 2.71 Å, 4 Pt at 2.71 Å and 4 Ta at 2.79 Å [cuboctahedron]"}, "shortest_distances_of_other_pairs_Å": {"Ta–Ta": 3.94, "Rh–Rh": 3.94, "Pt–Pt": 3.94, "Cu–Cu": 3.94}, "lowest_mixture_of_other_formulas": [{"formula": "TaPt2Cu", "space_group": "Pmmn", "share_of_atoms": 0.5, "formation_energy_eV_per_atom": -0.642, "structure_is_from": "OQMD"}, {"formula": "TaRh2Cu", "space_group": "I4/mmm", "share_of_atoms": 0.5, "formation_energy_eV_per_atom": -0.489, "structure_is_from": "Alexandria"}], "energy_above_that_mixture_meV_per_atom": -36}, "notes_on_the_results": {"notes": ["The relaxed crystal is itself among the listed phases, one from Alexandria.", "No lower state came from starting with parallel or opposed spins."]}, "run_times": {"relaxation_and_ground_state": ["The learned potential PET-MAD, first guess at the structure, which DFT may not use (4 atoms): 18 s on 4 vCPUs (AMD EPYC).", "r²SCAN single point, 8 runs: from 6 s (4 atoms, 600 k-points, light settings) to 45 s (8 atoms, 300 k-points, spin-polarised, light settings) on 4 vCPUs (AMD EPYC), summing to 2.1 min.", "r²SCAN relaxation (4 atoms, 800 k-points, 5 steps): 18 s on 4 vCPUs (AMD EPYC).", "r²SCAN relaxation (4 atoms, 3,456 k-points, 5 steps): 17 s on 16 vCPUs (AMD EPYC).", "r²SCAN single point with band energies (4 atoms, 800 k-points, bands at 301 k-points): 19 s on 4 vCPUs (AMD EPYC).", "r²SCAN single point with density of states (4 atoms, 15×15×15 k-mesh): 21 s on 4 vCPUs (AMD EPYC).", "r²SCAN+SOC single point with density of states (4 atoms, 15×15×15 k-mesh): 23 s on 16 vCPUs (AMD EPYC).", "Together these used 24 vCPU-minutes."]}}